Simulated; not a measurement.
{"formula": "Sr2NiRuIn4", "space_group": "Amm2", "property": "plasma frequency and Fermi velocity", "method": {"name": "r²SCAN", "program": "The DFT code and BoltzTraP2 26.3.1", "known_error": "In our tests on 28 metals, its plasma frequencies missed the measured ones by 13% in the median and were mostly too high, most of all in the magnets Fe and FeSn, at 1.7 and 2.6 times the measured."}, "notes": ["BoltzTraP2 interpolated the bands from 460 irreducible k-points. The sums over the Fermi surface are at 300 K, without spin–orbit coupling. The plasma frequency is Drude's, unscreened. All electrons are taken to have one mean free path λ, which isn't calculated. Correlations that make electrons heavier are left out."], "structure": {"cell": {"a": 7.832, "b": 4.376, "c": 11.196}, "sites": [["Sr", "2a", 0, 0, 0], ["Sr", "2b", 0.5, 0, 0.1091], ["Ni", "2a", 0, 0, 0.2732], ["Ru", "2b", 0.5, 0, 0.834], ["In", "4c", 0.1904, 0, 0.7152], ["In", "4c", 0.301, 0, 0.3929]], "relaxed_in": "r²SCAN", "starting_structure": "a calculated one from the Open Quantum Materials Database"}, "values": {"plasma_frequency_eV": 3.73, "rms_fermi_velocity_1e5_m_per_s": 4.73, "resistivity_times_mean_free_path_1e-16_ohm_m2": 17.7, "lowest_plasma_frequency_eV": 2.55, "highest_plasma_frequency_eV": 4.62, "resistivity_times_mean_free_path_along_best_axis_1e-16_ohm_m2": 11.7, "resistivity_times_mean_free_path_along_worst_axis_1e-16_ohm_m2": 35.0}, "ground_state": {"method": "r²SCAN", "program": "dft", "energy_above_hull_meV_per_atom": 129, "magnetic_order": "none"}, "notes_on_the_results": {"notes": ["The plasma frequency is 4.62 eV along b, 3.74 along a and 2.55 along c, with a root mean square of 3.73. On their own k-mesh, these sums have 0.57 states per eV and atom at the Fermi level.", "The resistivity times λ is 11.7 × 10⁻¹⁶ Ω m² along b, 18.1 along a and 35.0 along c, with a harmonic mean of 17.7."]}, "run_times": {"this_property": ["r²SCAN single point with band energies (8 atoms, 240 k-points, bands at 88 k-points): 30 s on 4 vCPUs (AMD EPYC).", "r²SCAN single point with band energies, 4 runs (8 atoms, 240 k-points): from 20 s (bands at 201 k-points) to 32 s (bands at 460 k-points) on 16 vCPUs, summing to 1.7 min.", "BoltzTraP2, band interpolation and Boltzmann transport, 3 runs (8 atoms, 6 bands): from 3 s (88 irreducible k-points) to 3 s (460 irreducible k-points) on 4 vCPUs (Intel Xeon), summing to 9 s.", "Together these used 30 vCPU-minutes."]}}